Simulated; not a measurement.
{"formula": "AuAl5Te8", "space_group": "P-42m", "property": "Pockels effect", "method": {"name": "r²SCAN perturbation theory for χ⁽²⁾, the Raman tensors and the Born charges, and r²SCAN+rVV10 finite displacements for the vibrations at Γ, in a clamped cell at 0 K and at low optical frequency", "program": "The DFT code, with our own scripts for combining those by Veithen, Gonze and Ghosez's formula", "known_error": "In our tests on three crystals whose gaps in r²SCAN are under 1.5 eV, CdSe's r was 0.9 times the measured one, GaAs's 1.4 times, and CuCl's had the wrong sign."}, "notes": ["r is in Voigt's notation, with x, y and z along a, b and c. Symmetry gives the entries that aren't listed, and all change sign in the inverted crystal.", "Each largest value is over all polarisations of the light and directions of the field. The field's sense, which isn't given, is the one that makes r positive, and its parts' signs follow that.", "A field E changes the refractive index n by −n³rE/2.", "The values leave out spin–orbit coupling.", "The remaining notes are on the crystal's structure and ground state.", "Without spin–orbit coupling, a narrow gap in r²SCAN+rVV10 of a compound of Sb, Te, Hg or Tl can be too wide as well as too narrow."], "structure": {"cell": {"a": 5.936, "c": 12.207}, "sites": [["Au", "1a", 0, 0, 0], ["Al", "1b", 0.5, 0.5, 0.5], ["Al", "4m", 0, 0.5, 0.2493], ["Te", "4n", 0.2324, 0.2324, 0.3861], ["Te", "4n", 0.2703, 0.2703, 0.8759]], "relaxed_in": "r²SCAN+rVV10", "starting_structure": "a guess, made by putting other elements into a structure that a learned potential had relaxed, and scaling its cell"}, "values": {"largest_r_pm_per_V": 3.73, "largest_n3r_pm_per_V": 84.1, "largest_n3r_over_the_permittivity_along_the_field_pm_per_V": 7.94, "of_the_largest_r": {"light_polarised": "at θ = 67° from z and φ = 45° from x", "field": "at θ = 33° from z and φ = 45° from x", "electrons_part_pm_per_V": 2.83, "ions_part_pm_per_V": 0.9, "clamped_permittivity_along_the_field": 10.6, "vibrations_that_give_most": [{"frequency_cm-1": 35, "part_pm_per_V": 0.75, "kinetic_energy": "65% on Au and 34% on Te"}, {"frequency_cm-1": 94, "part_pm_per_V": 0.15, "kinetic_energy": "91% on Te"}]}, "r_pm_per_V": {"r63": 3.67, "r41": 2.86}, "electrons_parts_pm_per_V": {"r63": 2.6, "r41": 2.49}, "ions_parts_pm_per_V": {"r63": 1.07, "r41": 0.37}, "refractive_indices_for_light_polarised": {"across c": 2.815, "along c": 2.876}}, "ground_state": {"method": "r²SCAN+rVV10", "program": "dft", "energy_above_hull_meV_per_atom": 17, "magnetic_order": "none"}, "notes_on_the_results": {"notes": ["The electrons' response keeps r²SCAN's own gap, which is about 1.2 eV on its k-mesh, though a mesh can miss the band edges. The cell is clamped, as above its acoustic resonances, so the part that a piezoelectric strain adds is left out.", "The product n³r is largest for about the same light and field as r.", "The ratio of n³r to the clamped permittivity along the field is largest for about the same light and field as n³r. That permittivity is 10.6."]}, "run_times": {"this_property": ["r²SCAN DFPT Raman tensors and χ⁽²⁾ with their ground state (14 atoms, 32 k-points, 196-point k-mesh for the density and further k-points of its own for the field's response): 20 min on 16 vCPUs (Intel Xeon).", "r²SCAN+rVV10 finite-difference Γ-point phonons with their ground state (14 atoms, 64 k-points): 3.3 min on 16 vCPUs (Intel Xeon).", "r²SCAN DFPT permittivity and Born charges with their ground state (14 atoms, 64 k-points, further k-points of its own for the field's response): 43 s on 16 vCPUs (AMD EPYC).", "Together these used 6.3 vCPU-hours."]}}